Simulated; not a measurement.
{"formula": "In2SnTe", "space_group": "I-42d", "property": "phonon spectrum", "method": {"name": "harmonic phonons by finite displacements in r²SCAN+rVV10", "program": "The DFT code for the forces and phonopy 4.13 for the interpolation, with our own scripts for the force constants and sums", "known_error": "In our tests of r²SCAN on insulators without moments, the highest optical frequency at Γ, without any longitudinal shift, was typically 1.3% from the measured one (91 crystals) and the entropy at 298 K 1.2% (62), with nine in ten within about 6 and 4%, but one soft polar mode was 30% too low."}, "notes": ["The force constants are from frozen waves at 4 distinct wavevectors, on a superlattice that is at least 13 Å across.", "The band gap in r²SCAN+rVV10 is too small for Born charges, so the LO–TO splitting is left out near Γ, and the top of each band of modes may be too low. So may the highest frequency, and any gap between the bands may be too wide or not be real.", "The sums over the modes are given whether or not the crystal survives to each temperature, and leave out anharmonicity and thermal expansion.", "An instability between the calculated wavevectors could be missed, as could a weak one to a uniform strain.", "The Debye temperature is that of a Debye spectrum with the same mean frequency, and can lie far from the usual one, which rests on the sound waves.", "The dispersion's lines are in the reciprocal axes of the conventional cell, and run from Γ up to the wave that doubles the primitive cell. A point with * is interpolated, which is least sure for the lowest branches, and can make a real mode imaginary. Without the LO–TO splitting, its longitudinal modes may be too low at ζ = 0, and any interpolated point is less sure.", "Wavevectors q are in the reciprocal axes of the conventional cell.", "The values leave out spin–orbit coupling.", "The remaining notes are on the crystal's structure and ground state.", "With spin–orbit coupling a gap in r²SCAN+rVV10 is usually too narrow, so it needn't be nearer the real one than the gap without."], "caution": "Some of these results are doubtful; see the notes after them.", "values": {"has_imaginary_modes": false, "highest_frequency_cm-1": 199, "optical_frequencies_at_gamma_cm-1": [33, 33, 46, 46, 54, 55, 112, 112, 113, 118, 124, 124, 132, 132, 153, 165, 165, 170, 193, 193, 199], "frequencies_at_zone_boundary_cm-1": {"q = (1/2, 1/2, 0)": [26, 26, 29, 29, 35, 35, 52, 52, 92, 92, 112, 112, 127, 127, 130, 130, 140, 140, 167, 167, 182, 182, 196, 196], "q = (0, 0, 1)": [30, 30, 34, 34, 35, 35, 36, 36, 75, 75, 121, 121, 129, 129, 131, 131, 144, 144, 164, 164, 188, 188, 192, 192], "q = (1/2, 0, 1/2)": [32, 37, 38, 42, 44, 46, 53, 55, 79, 80, 103, 103, 118, 126, 128, 130, 141, 149, 165, 170, 180, 188, 191, 196]}, "dispersion_cm-1": {"(ζ, 0, 0)": {"ζ = 0": [0, 0, 0, 33, 33, 46, 46, 54, 55, 112, 112, 113, 118, 124, 124, 132, 132, 153, 165, 165, 170, 193, 193, 199], "ζ = 1/4*": [19, 27, 35, 39, 41, 41, 45, 55, 55, 105, 105, 110, 120, 124, 126, 132, 139, 146, 165, 169, 172, 192, 192, 198], "ζ = 1/2*": [33, 36, 37, 39, 41, 50, 53, 55, 75, 91, 91, 109, 119, 125, 129, 131, 140, 148, 164, 173, 176, 190, 190, 195], "ζ = 3/4*": [33, 37, 37, 38, 40, 41, 43, 44, 77, 78, 105, 115, 126, 128, 130, 132, 142, 148, 164, 169, 183, 189, 191, 194], "ζ = 1": [30, 30, 34, 34, 35, 35, 36, 36, 75, 75, 121, 121, 129, 129, 131, 131, 144, 144, 164, 164, 188, 188, 192, 192]}, "(ζ, ζ, 0)": {"ζ = 0": [0, 0, 0, 33, 33, 46, 46, 54, 55, 112, 112, 113, 118, 124, 124, 132, 132, 153, 165, 165, 170, 193, 193, 199], "ζ = 1/8*": [14, 15, 30, 34, 40, 43, 43, 54, 55, 108, 108, 112, 120, 124, 125, 133, 136, 149, 165, 167, 171, 192, 192, 198], "ζ = 1/4*": [25, 29, 35, 35, 39, 48, 50, 52, 56, 106, 106, 109, 122, 124, 126, 133, 140, 142, 165, 170, 173, 190, 193, 197], "ζ = 3/8*": [29, 29, 31, 34, 37, 38, 46, 53, 77, 103, 109, 111, 125, 126, 128, 132, 139, 142, 165, 169, 177, 187, 195, 196], "ζ = 1/2": [26, 26, 29, 29, 35, 35, 52, 52, 92, 92, 112, 112, 127, 127, 130, 130, 140, 140, 167, 167, 182, 182, 196, 196]}, "(0, 0, ζ)": {"ζ = 0": [0, 0, 0, 33, 33, 46, 46, 54, 55, 112, 112, 113, 118, 124, 124, 132, 132, 153, 165, 165, 170, 193, 193, 199], "ζ = 1/4*": [7, 7, 20, 34, 34, 44, 44, 50, 53, 110, 113, 113, 121, 125, 127, 132, 132, 151, 165, 165, 174, 192, 192, 199], "ζ = 1/2*": [16, 16, 36, 36, 40, 41, 41, 42, 48, 102, 116, 116, 126, 128, 131, 131, 134, 148, 164, 164, 181, 190, 190, 198], "ζ = 3/4*": [25, 25, 34, 34, 35, 39, 39, 41, 58, 90, 119, 119, 129, 129, 130, 130, 140, 146, 164, 164, 187, 189, 189, 196], "ζ = 1": [30, 30, 34, 34, 35, 35, 36, 36, 75, 75, 121, 121, 129, 129, 131, 131, 144, 144, 164, 164, 188, 188, 192, 192]}}, "density_of_states": {"bin_width_cm-1": 10, "percent_of_modes": [0, 1, 4, 15, 9, 5, 1, 1, 2, 3, 7, 2, 12, 6, 7, 0, 8, 3, 5, 9]}, "mean_frequency_cm-1": 107, "mean_frequency_by_element_cm-1": {"In": 105, "Sn": 122, "Te": 98}, "debye_temperature_of_the_mean_frequency_K": 206, "widest_gap_cm-1": 11, "branch_groups": [{"branches": 18, "range_cm-1": [0, 153], "kinetic_energy_percent": {"In": 51, "Te": 33, "Sn": 16}}, {"branches": 6, "range_cm-1": [164, 199], "kinetic_energy_percent": {"Sn": 52, "In": 47}}], "zero_point_energy_meV_per_atom": 20.0, "vibrational_free_energy_meV_per_atom": {"50 K": 18, "100 K": 10, "200 K": -21, "298 K": -64, "600 K": -239, "1000 K": -531}, "vibrational_entropy_J_per_K_mol_atoms": {"50 K": 10.1, "100 K": 21.6, "200 K": 36.8, "298 K": 46.4, "600 K": 63.6, "1000 K": 76.2}, "isochoric_heat_capacity_J_per_K_mol_atoms": {"50 K": 12.8, "100 K": 19.9, "200 K": 23.5, "298 K": 24.2, "600 K": 24.8, "1000 K": 24.9}, "isochoric_specific_heat_at_298_K_J_per_g_K": 0.204, "mean_on_site_force_constant_N_per_m": {"In": 97, "Sn": 134, "Te": 84}, "rms_displacement_along_one_axis_at_298_K_Å": {"In": 0.146, "Sn": 0.139, "Te": 0.128}, "rms_displacement_along_one_axis_at_0_K_Å": {"In": 0.047, "Sn": 0.044, "Te": 0.043}, "rms_displacement_by_axis_at_298_K_Å": {"In": {"c": 0.147, "perpendicular to c": 0.146}, "Sn": {"c": 0.139, "perpendicular to c": 0.139}, "Te": {"c": 0.127, "perpendicular to c": 0.129}}}, "structure": {"cell": {"a": 6.566, "c": 13.315}, "sites": [["In", "8d", 0.2298, 0.25, 0.125], ["Sn", "4a", 0, 0, 0], ["Te", "4b", 0, 0, 0.5]], "relaxed_in": "r²SCAN+rVV10", "starting_structure": "a calculated one from the Alexandria database"}, "ground_state": {"method": "r²SCAN+rVV10", "program": "dft", "energy_above_hull_meV_per_atom": 21, "magnetic_order": "none"}, "notes_on_the_results": {"notes": ["With so small a gap the electrons are smeared by 0.15 eV, as a metal's are, which can put some of them across it.", "The zone's boundary is listed only where a wave doubles the cell. The softest mode there has 52% of its kinetic energy on In, 26% on Te and 22% on Sn, and moves the atoms mostly perpendicular to c.", "The remaining notes are on the crystal's structure and ground state.", "In r²SCAN+rVV10, a gap as narrow as this crystal's is often half the real one, or less."]}, "run_times": {"this_property": ["r²SCAN+rVV10 single point (8 atoms, 8×8×8 k-mesh): 44 s on 4 vCPUs (AMD EPYC).", "r²SCAN+rVV10 single point, 30 runs: from 33 s (8 atoms, 8×8×8 k-mesh) to 87 s (16 atoms, 256 k-points) on 16 vCPUs (AMD EPYC), summing to 34 min.", "phonopy, phonon spectrum and thermal properties from given force constants (8 atoms): 1 s on 4 vCPUs (AMD EPYC).", "phonopy, phonon density of states from given force constants (8 atoms): 2 s on 4 vCPUs (AMD EPYC).", "phonopy, phonon dispersion from given force constants (8 atoms): 2 s on 4 vCPUs (AMD EPYC).", "Together these used 9.1 vCPU-hours."]}}